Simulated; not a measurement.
{"title": "On amorphous GaF₃, one Ga atom takes 1 C₂H₅ in exchange for the surface's halide", "sort": "ligand exchange", "process": "A model of a step in thermal atomic layer etching. Materials and reagents are varied systematically, so this pair needn't be a known or workable etch.", "surface": "amorphous GaF₃. The reacting atom is one of the top Ga atoms, chosen for its low coordination. It starts with 5 F as neighbours, of which 1 F is terminal.", "notation": "Each energy is that of its equation's right side less the left, so it's negative where energy is released. What isn't in square brackets is a gas.", "series": [{"series": "On fluorides and fluorinated surfaces, a metal atom takes 1 C₂H₅ in exchange for the surface's halide", "what_changes": "the surface", "here": "amorphous GaF₃"}, {"series": "On surfaces of GaF₃, a metal atom takes 1 C₂H₅ in exchange for the surface's halide", "what_changes": "the face or the site", "here": "amorphous GaF₃"}, {"series": "On amorphous GaF₃, one Ga atom takes 1 of an anionic ligand in exchange for the surface's halide", "what_changes": "the ligand", "here": "C₂H₅"}, {"series": "On amorphous GaF₃, one Ga atom takes one C₂H₅ after another", "what_changes": "their number", "here": 1}], "method": {"slab": "The slab is the lowest of 16 melts that were quenched within about 25 ps by the learned potential PET-MAD with D3(BJ). Both its sides were relaxed in r²SCAN+rVV10 before its lowest atoms were held. For this record DFT relaxed all but the 37 held atoms of the slab's 96 (Ga₂₄F₇₂), in a periodic cell of 11.80 by 11.80 Å at 90° (1.39 nm²) that is 30 Å high.", "dft": "Plane-wave PAW DFT in our DFT code, with a cutoff of 570 eV (around which the plane waves fade out), the Γ point alone, Gaussian smearing of 0.02 eV and a dipole correction. Each gas is one molecule in a box, at the same cutoff. Structures were converged on r²SCAN+rVV10's own forces, to 0.03 eV/Å unless a doubt says otherwise, by our optimiser, in which a learned potential only chooses the next point. Each energy is then a single point with a search for lower electronic states, magnetic ones included. The values in HSE06-D3(BJ), rev-vdW-DF2, RPBE and ωB97M-V are such single points on r²SCAN+rVV10's structures, and not those methods' own minima or saddles. RPBE has no dispersion term, so can put a state that dispersion binds, as it does a large adsorbed molecule, far too high.", "search": "Each changed surface was searched with the potential PET-MAD-S 1.6, learned from r²SCAN without spin, with D3(BJ) added, in 144 to 672 relaxations from random starts, short hot dynamics, ligands placed anew and hops of anions. Only forms in which every ligand is whole and bonded to the reacting atom, and no other metal atom has moved by over 1.6 Å, were counted. Those counts include a deeper search, from new starts and with more moves of anions, for the surface without its Ga atom and 3 F. The vacancy was also searched without the limit on moves. Molecules' shapes and spins were searched with the learned potential OrbMol-v2. DFT relaxed the lowest one or few of each, and its own lowest is given. A lower form may exist."}, "known_errors": ["This sort missed our check against the temperatures at which chlorosilanes and TiCl₄ begin to etch fluoride powders, which tests only an order. Over 17 cases, the energy of an atom's whole removal from one flat face in r²SCAN+rVV10 put 28 of 38 like pairs (74%) in the measured order, where the mark was 75% and chance gives 50%. Those cases rest on seven slabs, and no other ligand or sort of surface was tested.", "A search with twice the effort and another seed led DFT to a form of one of the changed surfaces over 0.1 eV lower in 11 of 46 repeated cases (by up to 1.33 eV). Those repeats were made without any deeper search. On halides, slabs with 1.5 to 2.1 times the atoms changed 12 cases' energies by 0.076 eV on average (2.1% of their mean size), and by at most 0.22. VASP, on the same structures and where it found the same total moments, changed 26 cases' energies by 0.035 eV on average (1.3% of their mean size), and by at most 0.18. A finer k-mesh changed 24 cases' energies by 0.007 eV on average (0.2% of their mean size), and by at most 0.08.", "With two or more ligands on the atom, one search alone can miss a far lower form. ", "Molecules and crystals passed our check of the changes between like cases, against measured or tabulated enthalpies, which include the vibrations that these energies lack. r²SCAN+rVV10's mean errors, with their shares of the enthalpies' mean size, were 0.17 eV (5%) for 19 sublimations of halides, 0.10 eV (9%) for 13 gaseous dimers and adducts, 0.31 eV (33%) for 9 gas reactions that each exchange two to four F for Cl (half of it from InF₃ alone) and 0.33 eV (35%) for 4 reactions that form gaseous acetylacetonates. In the first two groups its values mostly lie above the enthalpies. On r²SCAN+rVV10's structures the four shares were 4, 8, 50 and 52% in HSE06-D3(BJ); 11, 10, 39 and 46% in rev-vdW-DF2; 43, 42, 41 and 53% in RPBE; 4, 5, 35 and 24% in ωB97M-V.", "Energies are electronic ones, extrapolated to no smearing, with no zero-point, thermal or entropy terms and no spin–orbit coupling. They hold for this slab and coverage, and the slab's size wasn't varied for this case.", "These are differences between minima. No barrier was calculated, nor any decomposition of the ligands, and each gas is the one written molecule, though some would condense or form larger ones."], "doubts": ["An amorphous surface has many unlike sites, and this is one site of one small model."], "values": [{"quantity": "energy to take up the last ligand from its acid", "definition": "[the starting surface] + C₂H₆ → [the surface with 1 C₂H₅ on its Ga atom and 1 F fewer] + HF", "eV": {"r²SCAN+rVV10": 0.37, "HSE06-D3(BJ)": 0.23, "rev-vdW-DF2": 0.18, "RPBE": 0.39, "ωB97M-V": 0.28}, "agreement": "The 4 methods with dispersion agree on the sign, and span 0.19 eV, or 51% of r²SCAN+rVV10's value. RPBE, without dispersion, has the same sign as r²SCAN+rVV10."}, {"quantity": "energy for the atom to leave with its ligands", "definition": "[the surface with 1 C₂H₅ on its Ga atom and 1 F fewer] → [the surface without its Ga atom and 3 F] + GaF₂(C₂H₅)", "eV": {"r²SCAN+rVV10": 3.32, "HSE06-D3(BJ)": 3.05, "rev-vdW-DF2": 2.76, "RPBE": 1.85, "ωB97M-V": 3.24}, "agreement": "The 4 methods with dispersion agree on the sign, and span 0.56 eV, or 17% of r²SCAN+rVV10's value. RPBE, without dispersion, has the same sign as r²SCAN+rVV10."}, {"quantity": "energy for the atom to leave as its plain halide", "definition": "[the starting surface] → [the surface without its Ga atom and 3 F] + GaF₃", "eV": {"r²SCAN+rVV10": 3.1, "HSE06-D3(BJ)": 2.78, "rev-vdW-DF2": 2.46, "RPBE": 1.69, "ωB97M-V": 2.98}, "agreement": "The 4 methods with dispersion agree on the sign, and span 0.64 eV, or 21% of r²SCAN+rVV10's value. RPBE, without dispersion, has the same sign as r²SCAN+rVV10."}, {"quantity": "energy of the whole removal from this site", "definition": "[the starting surface] + C₂H₆ → [the surface without its Ga atom and 3 F] + GaF₂(C₂H₅) + HF", "eV": {"r²SCAN+rVV10": 3.69, "HSE06-D3(BJ)": 3.28, "rev-vdW-DF2": 2.95, "RPBE": 2.24, "ωB97M-V": 3.52}, "agreement": "The 4 methods with dispersion agree on the sign, and span 0.74 eV, or 20% of r²SCAN+rVV10's value. RPBE, without dispersion, has the same sign as r²SCAN+rVV10."}, {"quantity": "energy of the vacancy's healing", "definition": "[the surface without its Ga atom and 3 F] → [the surface without its Ga atom and 3 F, with its other metal atoms free to change sites]", "eV": {"HSE06-D3(BJ)": 0.04, "rev-vdW-DF2": -0.03, "RPBE": 0.35}}, {"quantity": "dimerisation energy of the product", "definition": "2 GaF₂(C₂H₅) → (GaF₂(C₂H₅))₂", "eV": {"r²SCAN+rVV10": -1.93, "HSE06-D3(BJ)": -1.71, "rev-vdW-DF2": -1.57, "RPBE": -1.12, "ωB97M-V": -1.82}, "agreement": "The 4 methods with dispersion agree on the sign, and span 0.36 eV, or 19% of r²SCAN+rVV10's value. RPBE, without dispersion, has the same sign as r²SCAN+rVV10."}, {"quantity": "energy to take up the last ligand from another reagent", "definition": "[the starting surface] + Zn(C₂H₅)₂ → [the surface with 1 C₂H₅ on its Ga atom and 1 F fewer] + ZnF(C₂H₅)", "eV": {"r²SCAN+rVV10": -0.95, "HSE06-D3(BJ)": -0.99, "rev-vdW-DF2": -1.08, "RPBE": -0.89, "ωB97M-V": -0.99}, "agreement": "The 4 methods with dispersion agree on the sign, and span 0.13 eV, or 14% of r²SCAN+rVV10's value. RPBE, without dispersion, has the same sign as r²SCAN+rVV10."}, {"quantity": "energy of the whole removal from this site by that reagent", "definition": "[the starting surface] + Zn(C₂H₅)₂ → [the surface without its Ga atom and 3 F] + GaF₂(C₂H₅) + ZnF(C₂H₅)", "eV": {"r²SCAN+rVV10": 2.38, "HSE06-D3(BJ)": 2.06, "rev-vdW-DF2": 1.68, "RPBE": 0.96, "ωB97M-V": 2.25}, "agreement": "The 4 methods with dispersion agree on the sign, and span 0.70 eV, or 29% of r²SCAN+rVV10's value. RPBE, without dispersion, has the same sign as r²SCAN+rVV10."}], "notes": ["The energies of leaving and removal are to the vacancy at the atom's own site. Adding the energy of healing gives them once its neighbours have moved."], "states": {"about": "All of these are r²SCAN+rVV10's, unless a key names another method. An atom's number is its place in the cell, and a bonded neighbour is any atom within about 1.3 times the sum of the covalent radii. A slab's gap and edges are those of the whole thin slab at its k-points, surface states and underside included, so they aren't the material's own. Where a molecule has no bound empty level, its LUMO is a state of its box. The dipole is the whole cell's, and is positive where its positive end is on top. Numbers differ from state to state. Positions are those of the reacting atom, its ligands and their bonded neighbours, or of the atoms around a vacancy, with the vacuum along +z.", "each": [{"state": "the starting surface", "formula": "Ga₂₄F₇₂", "bonded_neighbours_Å": {"Ga78": "F61 1.71, F7 1.83, F3 1.85, F26 1.97, F21 2.09"}, "bonds_that_tie_it_to_the_surface_Å": {"Ga78": [1.83, 1.85, 1.97, 2.09]}, "bader_charges_e": {"Ga78": 2.18}, "gap_eV": {"r²SCAN+rVV10": 4.3, "HSE06-D3(BJ)": 5.83}, "band_edges_from_the_vacuum_eV": {"r²SCAN+rVV10": {"highest_filled": -9.67, "lowest_empty": -5.37}, "HSE06-D3(BJ)": {"highest_filled": -10.86, "lowest_empty": -5.03}}, "dipole_e_Å": -0.21, "positions_Å": "F3 10.85 13.20 14.42; F7 8.50 12.63 12.60; F21 9.53 10.95 14.22; F26 8.63 14.87 13.99; F61 8.07 12.76 15.72; Ga78 9.02 12.97 14.32"}, {"state": "the surface with 1 C₂H₅ on its Ga atom and 1 F fewer", "formula": "Ga₂₄C₂H₅F₇₁", "other_starts_relaxed_by_dft_lie_higher_by_eV": [0.0, 0.02, 0.05], "bonded_neighbours_Å": {"Ga77": "F7 1.86, F3 1.88, F26 2.01, F21 2.35, C96 1.93"}, "bonds_that_tie_it_to_the_surface_Å": {"Ga77": [1.86, 1.88, 2.01, 2.35]}, "ligands'_bonds_to_metal_atoms_Å": ["C₂H₅: C96–Ga77 1.93"], "rise_from_its_starting_place_Å": 0.12, "bader_charges_e": {"Ga77": 1.78, "C96": -0.33, "sum over the ligands": -0.19}, "gap_eV": {"r²SCAN+rVV10": 3.77, "HSE06-D3(BJ)": 4.74}, "band_edges_from_the_vacuum_eV": {"r²SCAN+rVV10": {"highest_filled": -8.4, "lowest_empty": -4.63}, "HSE06-D3(BJ)": {"highest_filled": -9.02, "lowest_empty": -4.28}}, "dipole_e_Å": 0.36, "positions_Å": "F3 10.80 13.20 14.39; F7 8.50 12.67 12.68; F21 9.52 10.81 14.27; F26 8.59 15.01 14.00; Ga77 8.92 13.07 14.44; C96 7.87 12.70 16.01; C97 6.58 11.95 15.67; H98 8.50 12.11 16.67; H99 7.67 13.66 16.49; H100 6.79 11.00 15.16; H101 6.02 11.72 16.58; H102 5.93 12.54 15.02"}, {"state": "C₂H₆", "formula": "C₂H₆", "bonded_neighbours_Å": {"H1": "C2 1.09"}, "bader_charges_e": {"H1": -0.02, "C2": 0.06}}, {"state": "HF", "formula": "HF", "bonded_neighbours_Å": {"H1": "F2 0.92"}, "bader_charges_e": {"H1": 0.72, "F2": -0.72}}, {"state": "the surface without its Ga atom and 3 F", "formula": "Ga₂₃F₆₉", "other_starts_relaxed_by_dft_lie_higher_by_eV": [0.23, 0.3, 0.41, 0.44], "bonded_neighbours_Å": {"F7": "Ga89 1.86, Ga78 1.90", "Ga89": "F20 1.72, F7 1.86, F27 1.88, F69 1.89, F19 1.99", "F20": "Ga89 1.72", "Ga85": "F19 1.84, F14 1.89, F2 1.89, F27 1.91, F42 1.91, F36 1.92", "F58": "Ga88 1.86, Ga91 2.01", "Ga88": "F58 1.86, F56 1.89, F51 1.90, F52 1.90, F45 1.91, F43 1.96", "Ga92": "F10 1.86, F34 1.87, F14 1.88, F21 1.88, F68 1.89, F35 1.91", "Ga91": "F3 1.72, F35 1.82, F56 1.90, F9 1.92, F58 2.01"}, "gap_eV": {"r²SCAN+rVV10": 4.92, "HSE06-D3(BJ)": 6.46}, "dipole_e_Å": 0.08, "positions_Å": "F7 -3.28 12.75 12.70; F20 -2.81 10.22 14.37; F58 -3.28 16.38 13.69; Ga85 0.28 12.53 12.82; Ga88 -4.76 16.15 12.58; Ga89 -2.33 11.18 13.03; Ga91 -2.24 17.69 12.59; Ga92 -0.26 15.35 10.89"}, {"state": "GaF₂(C₂H₅)", "formula": "GaC₂H₅F₂", "bonded_neighbours_Å": {"Ga1": "F3 1.74, F2 1.74, C4 1.93"}, "bader_charges_e": {"Ga1": 1.7, "F2": -0.73, "F3": -0.73, "C4": -0.34}, "homo_lumo_gap_eV": {"r²SCAN+rVV10": 6.44, "HSE06-D3(BJ)": 7.2}, "positions_Å": "Ga1 7.22 7.78 7.85; F2 7.38 8.08 6.14; F3 6.31 6.32 8.11; C4 7.96 8.93 9.21; C5 8.75 10.11 8.64; H6 8.58 8.30 9.85; H7 7.12 9.27 9.83; H8 8.13 10.74 8.01; H9 9.59 9.78 8.04; H10 9.14 10.73 9.45"}, {"state": "GaF₃", "formula": "GaF₃", "bonded_neighbours_Å": {"Ga1": "F4 1.72, F2 1.72, F3 1.72"}, "bader_charges_e": {"Ga1": 2.07, "F4": -0.69}}, {"state": "the surface without its Ga atom and 3 F, with its other metal atoms free to change sites", "formula": "Ga₂₃F₆₉", "other_starts_relaxed_by_dft_lie_higher_by_eV": [0.0, 0.36, 0.37, 0.51], "bonded_neighbours_Å": {"F3": "Ga85 1.89, Ga89 1.92", "F7": "Ga89 1.87, Ga78 1.89", "Ga89": "F20 1.72, F7 1.87, F36 1.90, F3 1.92, F69 1.92", "F20": "Ga89 1.72", "F58": "Ga88 1.88, Ga91 1.97", "Ga88": "F58 1.88, F51 1.88, F56 1.90, F45 1.91, F52 1.92, F43 1.93", "Ga79": "F36 1.85, F32 1.90, F48 1.90, F33 1.91, F19 1.94, F27 2.00", "Ga92": "F34 1.86, F10 1.87, F21 1.87, F14 1.88, F68 1.88, F35 1.92"}, "gap_eV": {"r²SCAN+rVV10": 4.79, "HSE06-D3(BJ)": 6.33}, "dipole_e_Å": 0.28}, {"state": "(GaF₂(C₂H₅))₂", "formula": "Ga₂C₄H₁₀F₄", "other_starts_relaxed_by_dft_lie_higher_by_eV": [0.07], "bonded_neighbours_Å": {"Ga1": "F2 1.74, F3 1.93, F12 1.93, C4 1.93", "Ga11": "F13 1.74, F3 1.93, F12 1.93, C14 1.93"}, "bader_charges_e": {"Ga1": 1.76, "Ga11": 1.76, "F13": -0.74, "C14": -0.34}}, {"state": "Zn(C₂H₅)₂", "formula": "ZnC₄H₁₀", "bonded_neighbours_Å": {"Zn1": "C2 1.93, C9 1.93"}, "bader_charges_e": {"Zn1": 0.78, "C9": -0.31}}, {"state": "ZnF(C₂H₅)", "formula": "ZnC₂H₅F", "bonded_neighbours_Å": {"Zn1": "F2 1.74, C3 1.90"}, "bader_charges_e": {"Zn1": 0.99, "F2": -0.72, "C3": -0.27}}]}, "run_times": ["r²SCAN+rVV10 relaxation in our DFT code, with the learned potential PET-MAD choosing the steps, 15 runs (92 to 102 atoms): 38 to 148 s each on 16 vCPUs (AMD EPYC, Intel Xeon).", "r²SCAN+rVV10 single point in our DFT code, with a search for lower electronic states, 15 runs (92 to 102 atoms): 47 to 169 s each on 16 vCPUs (AMD EPYC, AMD EPYC 9755, Intel Xeon).", "search for low forms with the learned potential PET-MAD and D3(BJ), 6 runs (92 to 102 atoms): 1,043 to 5,409 s each on 16 vCPUs (AMD EPYC).", "rev-vdW-DF2 single point in our DFT code, with a search for lower electronic states, 4 runs (92 to 102 atoms): 33 to 107 s each on 16 vCPUs (AMD EPYC, AMD EPYC 9755, Intel Xeon).", "RPBE single point in our DFT code, with a search for lower electronic states, 4 runs (92 to 102 atoms): 38 to 85 s each on 16 vCPUs (AMD EPYC, Intel Xeon).", "HSE06-D3(BJ) single point in our DFT code, with a search for lower electronic states, 3 runs (92 to 96 atoms): 14 to 22 s each on one H100.", "ωB97M-V single point in our DFT code, with a search for lower electronic states, 3 runs (92 to 96 atoms): 26 to 29 s each on one H100.", "HSE06-D3(BJ) single point in our DFT code, with a search for lower electronic states (102 atoms): 307 s on 16 vCPUs (Intel Xeon).", "ωB97M-V single point in our DFT code, with a search for lower electronic states (102 atoms): 1,177 s on 16 vCPUs (Intel Xeon).", "search for a molecule's low forms with the learned potential OrbMol-v2, 7 runs (2 to 19 atoms): 11 to 73 s each on 8 vCPUs (AMD EPYC, Intel Xeon).", "r²SCAN+rVV10 relaxation of a molecule in our DFT code, with the learned potential OrbMol-v2 choosing the steps, 8 runs (2 to 20 atoms): 12 to 40 s each on 16 vCPUs (AMD EPYC).", "r²SCAN+rVV10 single point of a molecule in our DFT code, with a search for lower electronic states, 6 runs (2 to 15 atoms): 29 to 62 s each on 8 vCPUs (AMD EPYC).", "rev-vdW-DF2 single point of a molecule in our DFT code, with a search for lower electronic states, 6 runs (2 to 15 atoms): 18 to 36 s each on 8 vCPUs (AMD EPYC).", "RPBE single point of a molecule in our DFT code, with a search for lower electronic states, 6 runs (2 to 15 atoms): 9 to 18 s each on 8 vCPUs (AMD EPYC).", "HSE06-D3(BJ) single point of a molecule in our DFT code, with a search for lower electronic states, 3 runs (2 to 8 atoms): 19 to 24 s each on 8 vCPUs (AMD EPYC).", "ωB97M-V single point of a molecule in our DFT code, with a search for lower electronic states, 3 runs (2 to 8 atoms): 61 to 66 s each on 8 vCPUs (AMD EPYC).", "HSE06-D3(BJ) single point of a molecule in our DFT code, with a search for lower electronic states, 3 runs (9 to 15 atoms): 10 to 13 s each on one H200.", "ωB97M-V single point of a molecule in our DFT code, with a search for lower electronic states, 3 runs (9 to 15 atoms): 14 to 20 s each on one H200.", "r²SCAN+rVV10 single point of a molecule in our DFT code, with a search for lower electronic states, 2 runs (20 atoms): 52 to 61 s each on 16 vCPUs (AMD EPYC, Intel Xeon).", "rev-vdW-DF2 single point of a molecule in our DFT code, with a search for lower electronic states (20 atoms): 36 s on 16 vCPUs (AMD EPYC).", "RPBE single point of a molecule in our DFT code, with a search for lower electronic states (20 atoms): 30 s on 16 vCPUs (Intel Xeon 6975P-C).", "HSE06-D3(BJ) single point of a molecule in our DFT code, with a search for lower electronic states (20 atoms): 75 s on 16 vCPUs (AMD EPYC).", "ωB97M-V single point of a molecule in our DFT code, with a search for lower electronic states (20 atoms): 216 s on 16 vCPUs (AMD EPYC)."]}